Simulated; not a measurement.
{"formula": "CaSe", "space_group": "Fm-3m", "property": "the elastic constants, and the bulk, shear and Young's moduli", "method": {"name": "small strains, starting from the crystal as relaxed in vdW-DF3-opt2", "program": "VASP 6.6.1", "run_in": "vdW-DF3-opt2", "as_run": ["VASP strained the relaxed crystal, in vdW-DF3-opt2."], "in_general": "The cell is strained slightly along each independent direction, its atoms are relaxed, and the elastic constants are read from the stresses, in the ground state's own method and magnetic order. The moduli are Hill's means for a dense polycrystal at 0 K. They say how a perfect crystal gives at first, and nothing of when it yields or breaks. Our DFT code, VASP or ABINIT gives the forces and stresses, and our own scripts fit the constants to them. Outside our DFT code they also relax the atoms, and they correct VASP's stress for its cutoff."}, "notes": ["VASP strained the relaxed crystal, in vdW-DF3-opt2."], "values": {"bulk_modulus_in_GPa": 52, "shear_modulus_in_GPa": 36, "Young's_modulus_in_GPa": 87}, "structure": {"cell": {"a": 5.887}, "sites": [["Ca", "4a", 0, 0, 0], ["Se", "4b", 0.5, 0.5, 0.5]], "relaxed_in": "vdW-DF3-opt2", "starting_structure": "a measured one from the Crystallography Open Database"}, "notes_on_the_results": {"notes": ["Elastic constants in GPa (atoms relaxed under strains of about 1%): C₁₁ = 121, C₁₂ = 17.6, C₄₄ = 27.8.", "A polycrystal, by Hill's mean: bulk modulus 52.2 GPa, shear modulus 35.8 GPa, Young's modulus 87.4 GPa, Poisson's ratio 0.22."]}, "run_times": {"this_calculation": ["The learned potential PET-OMat, finite-difference Hessian to precondition DFT's relaxation, 2 runs (2 atoms): 1 s each on 4 vCPUs (AMD EPYC).", "VASP, vdW-DF3-opt2 relaxation in a fixed cell for the elastic constants, 2 runs (2 atoms, 7×7×7 k-mesh, 1 step): 21 to 25 s each on 16 vCPUs (AMD EPYC).", "Together these used 12 vCPU-minutes."]}}